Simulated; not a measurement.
{"formula": "Rb2KScF6", "space_group": "I4/m", "property": "lattice thermal conductivity", "of": {"temperature_K": 300}, "method": {"name": "the phonons' Boltzmann equation by relaxation times, with three-phonon and isotope scattering, and wave-like tunnelling between branches, on forces from r²SCAN", "program": "The DFT code and phono3py 4.13, with our own scripts for the force constants", "known_error": "In our tests near 300 K, some in PBEsol, crystals that were too anharmonic for this method or had imaginary modes came out at 0.3 to 4 times the measured value."}, "notes": ["An element's sites are numbered in the order in which the structure lists them.", "Wavevectors q are in the reciprocal axes of the conventional cell.", "The remaining notes are on the crystal's structure and ground state.", "The gap of a halide in r²SCAN is typically 25 to 35% too narrow, by our tests."], "caution": "Some of these results are doubtful; see the notes after them.", "values": {"conductivity_W_per_m_K": null}, "structure": {"cell": {"a": 6.298, "c": 9.151}, "sites": [["Rb", "4d", 0, 0.5, 0.25], ["K", "2a", 0, 0, 0], ["Sc", "2b", 0, 0, 0.5], ["F", "4e", 0, 0, 0.2789], ["F", "8h", 0.2239, 0.3379, 0]], "relaxed_in": "r²SCAN", "starting_structure": "a measured one from the Crystallography Open Database"}, "ground_state": {"method": "r²SCAN", "program": "dft", "energy_above_hull_meV_per_atom": 0, "magnetic_order": "none"}, "notes_on_the_results": {"notes": ["The conductivity isn't settled, since the fitted force constants give imaginary phonons, among them a long sound wave of 8i cm⁻¹ at q = (1/9, 1/9, 0) (in the Brillouin zone of I4/m), with 51% of its kinetic energy on F (26% on F1 and 25% on F2) and 38% on Rb, which may be the fit's error or a real instability.", "With the imaginary modes simply left out, phono3py gives 0.55 W/(m K) at 300 K, as a mean over directions. That is by relaxation times and tunnelling, and without four-phonon scattering. It may be far off, and counts as no value. In our test in DFT, five real crystals with modes of up to 110i cm⁻¹ came out at 0.3 to 1.9 times their measured conductivities.", "Its harmonic spectrum, by frozen waves, leaves it unsettled whether any mode is imaginary. The lowest came out at 6i cm⁻¹ at q = (0, 0, 1/4)."]}, "run_times": {"this_property": ["Drawing of randomly displaced supercells: 2 s on 4 vCPUs (AMD EPYC).", "r²SCAN single point, 118 runs: from 7 s (30 atoms, 4 k-points) to 30 s (40 atoms, 2×2×2 k-mesh) on 4 vCPUs (AMD EPYC), summing to 35 min.", "r²SCAN single point, 14 runs: from 9 s (30 atoms, 18 k-points) to 17 s (50 atoms, 2×2×2 k-mesh) on 16 vCPUs (AMD EPYC), summing to 2.8 min.", "r²SCAN DFPT permittivity and Born charges with their ground state (10 atoms, 4×4×4 k-mesh, further k-points of its own for the field's response): 8 s on 16 vCPUs (AMD EPYC).", "phono3py, harmonic phonons, after a fit of force constants to given forces (10 atoms, 810 q-points): 56 s on 16 vCPUs (AMD EPYC).", "phono3py, phonon Boltzmann transport by relaxation times with three-phonon scattering, after a fit of force constants to given forces (10 atoms, 810 q-points): 1.9 min on 16 vCPUs (Intel Xeon).", "Together these used 3.9 vCPU-hours."]}}